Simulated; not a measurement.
{"formula": "ZnTiN2", "space_group": "Pna2_1", "property": "infrared spectrum", "method": {"name": "r²SCAN, from the harmonic vibrations at Γ and the Born charges", "program": "dft", "known_error": "In our tests of r²SCAN on 200 measured infrared and Raman lines of 41 crystals, half of the frequencies were within 1.6% and nine in ten within 7%, soft ones worst, but no intensity was compared with a measurement."}, "notes": ["By symmetry, the optical modes are 12A2, seen in Raman spectra alone; and 11A1 + 11B1 + 11B2, seen in both Raman and infrared spectra.", "Only a few kinds of bond are examined in naming a mode's motion, so it may also stretch others.", "The lines are at their harmonic, transverse frequencies. Stability away from Γ wasn't calculated. Intensities are areas, averaged over directions and for a mole of the formula as it's written. A relative one has the largest as 100, and is null where symmetry forbids the line. Brackets give the direction of the field that is absorbed. Only the main shares of the kinetic energy are given.", "The remaining notes are on the crystal's structure and ground state.", "The gap in r²SCAN is typically 20 to 30% too narrow, by our tests."], "caution": "Some of these results are doubtful; see the notes after them.", "structure": {"cell": {"a": 5.653, "b": 6.525, "c": 5.189}, "sites": [["Zn", "4a", 0.0867, 0.124, 0], ["Ti", "4a", 0.0835, 0.6258, 0.0008], ["N", "4a", 0.0709, 0.6147, 0.6301], ["N", "4a", 0.0896, 0.1349, 0.6058]], "relaxed_in": "r²SCAN", "starting_structure": "a calculated one from the Materials Project"}, "values": {"infrared_active_lines": 33, "strongest_line_cm-1": 605, "its_intensity_km_per_mol": 1535, "total_intensity_km_per_mol": 5899, "highest_polar_longitudinal_frequency_cm-1": 821, "lines": [{"frequency_cm-1": 124, "symmetry": "B1 (∥ a)", "relative_intensity": 0, "raman_active": true, "kinetic_energy": "Zn 73%, Ti 15%"}, {"frequency_cm-1": 125, "symmetry": "A1 (∥ c)", "relative_intensity": 0, "raman_active": true, "kinetic_energy": "Zn 89%"}, {"frequency_cm-1": 129, "symmetry": "A2", "relative_intensity": null, "raman_active": true, "kinetic_energy": "Zn 83%"}, {"frequency_cm-1": 136, "symmetry": "A2", "relative_intensity": null, "raman_active": true, "kinetic_energy": "Zn 87%"}, {"frequency_cm-1": 154, "symmetry": "B2 (∥ b)", "relative_intensity": 0, "raman_active": true, "kinetic_energy": "Zn 83%"}, {"frequency_cm-1": 157, "symmetry": "B1 (∥ a)", "relative_intensity": 0, "raman_active": true, "kinetic_energy": "Zn 83%"}, {"frequency_cm-1": 158, "symmetry": "A1 (∥ c)", "relative_intensity": 0, "raman_active": true, "kinetic_energy": "Zn 80%"}, {"frequency_cm-1": 171, "symmetry": "B2 (∥ b)", "relative_intensity": 0, "raman_active": true, "kinetic_energy": "Zn 96%"}, {"frequency_cm-1": 174, "symmetry": "A2", "relative_intensity": null, "raman_active": true, "kinetic_energy": "Zn 73%, Ti 20%"}, {"frequency_cm-1": 193, "symmetry": "A1 (∥ c)", "relative_intensity": 0, "raman_active": true, "kinetic_energy": "Ti 66%, N 18%, Zn 17%"}, {"frequency_cm-1": 201, "symmetry": "A2", "relative_intensity": null, "raman_active": true, "kinetic_energy": "Ti 61%, Zn 25%"}, {"frequency_cm-1": 204, "symmetry": "B1 (∥ a)", "relative_intensity": 2, "raman_active": true, "kinetic_energy": "Zn 51%, Ti 38%"}, {"frequency_cm-1": 206, "symmetry": "A1 (∥ c)", "relative_intensity": 3, "raman_active": true, "kinetic_energy": "Zn 48%, Ti 41%"}, {"frequency_cm-1": 229, "symmetry": "B2 (∥ b)", "relative_intensity": 3, "raman_active": true, "kinetic_energy": "Zn 52%, Ti 38%"}, {"frequency_cm-1": 269, "symmetry": "B1 (∥ a)", "relative_intensity": 0, "raman_active": true, "kinetic_energy": "Ti 55%, Zn 26%, N 20%"}, {"frequency_cm-1": 275, "symmetry": "A2", "relative_intensity": null, "raman_active": true, "kinetic_energy": "Ti 60%, N 21%, Zn 19%"}, {"frequency_cm-1": 323, "symmetry": "B2 (∥ b)", "relative_intensity": 3, "raman_active": true, "kinetic_energy": "Ti 67%, N 23%"}, {"frequency_cm-1": 326, "symmetry": "A1 (∥ c)", "relative_intensity": 2, "raman_active": true, "kinetic_energy": "Ti 68%, N 23%"}, {"frequency_cm-1": 332, "symmetry": "B1 (∥ a)", "relative_intensity": 0, "raman_active": true, "kinetic_energy": "Ti 64%, N 22%"}, {"frequency_cm-1": 339, "symmetry": "B2 (∥ b)", "relative_intensity": 0, "raman_active": true, "kinetic_energy": "Ti 74%, N 18%"}, {"frequency_cm-1": 351, "symmetry": "A2", "relative_intensity": null, "raman_active": true, "kinetic_energy": "Ti 68%, N 28%"}, {"frequency_cm-1": 431, "symmetry": "A2", "relative_intensity": null, "raman_active": true, "kinetic_energy": "N 87%", "motion": "stretches Zn–N"}, {"frequency_cm-1": 437, "symmetry": "A1 (∥ c)", "relative_intensity": 0, "raman_active": true, "kinetic_energy": "N 93%", "motion": "stretches Zn–N"}, {"frequency_cm-1": 445, "symmetry": "A1 (∥ c)", "relative_intensity": 30, "raman_active": true, "kinetic_energy": "N 89%", "motion": "stretches Zn–N"}, {"frequency_cm-1": 451, "symmetry": "B1 (∥ a)", "relative_intensity": 4, "raman_active": true, "kinetic_energy": "N 91%", "motion": "stretches Zn–N"}, {"frequency_cm-1": 462, "symmetry": "B2 (∥ b)", "relative_intensity": 4, "raman_active": true, "kinetic_energy": "N 92%", "motion": "stretches Zn–N"}, {"frequency_cm-1": 475, "symmetry": "B1 (∥ a)", "relative_intensity": 11, "raman_active": true, "kinetic_energy": "N 87%", "motion": "stretches Zn–N"}, {"frequency_cm-1": 477, "symmetry": "A2", "relative_intensity": null, "raman_active": true, "kinetic_energy": "N 95%", "motion": "stretches Zn–N"}, {"frequency_cm-1": 510, "symmetry": "B2 (∥ b)", "relative_intensity": 0, "raman_active": true, "kinetic_energy": "N 96%", "motion": "stretches Zn–N"}, {"frequency_cm-1": 546, "symmetry": "B1 (∥ a)", "relative_intensity": 1, "raman_active": true, "kinetic_energy": "N 77%, Ti 23%", "motion": "stretches Ti–N and Zn–N"}, {"frequency_cm-1": 552, "symmetry": "A2", "relative_intensity": null, "raman_active": true, "kinetic_energy": "N 82%, Ti 18%", "motion": "stretches Ti–N and Zn–N"}, {"frequency_cm-1": 559, "symmetry": "A1 (∥ c)", "relative_intensity": 44, "raman_active": true, "kinetic_energy": "N 72%, Ti 28%", "motion": "stretches Ti–N"}, {"frequency_cm-1": 579, "symmetry": "B2 (∥ b)", "relative_intensity": 3, "raman_active": true, "kinetic_energy": "N 76%, Ti 24%", "motion": "stretches Ti–N"}, {"frequency_cm-1": 582, "symmetry": "A1 (∥ c)", "relative_intensity": 49, "raman_active": true, "kinetic_energy": "N 84%, Ti 16%", "motion": "stretches Ti–N"}, {"frequency_cm-1": 590, "symmetry": "A2", "relative_intensity": null, "raman_active": true, "kinetic_energy": "N 82%, Ti 18%", "motion": "stretches Ti–N"}, {"frequency_cm-1": 599, "symmetry": "B2 (∥ b)", "relative_intensity": 10, "raman_active": true, "kinetic_energy": "N 79%, Ti 21%", "motion": "stretches Ti–N and Zn–N"}, {"frequency_cm-1": 605, "symmetry": "B1 (∥ a)", "relative_intensity": 100, "raman_active": true, "kinetic_energy": "N 79%, Ti 21%", "motion": "stretches Ti–N"}, {"frequency_cm-1": 609, "symmetry": "A1 (∥ c)", "relative_intensity": 2, "raman_active": true, "kinetic_energy": "N 78%, Ti 22%", "motion": "stretches Ti–N"}, {"frequency_cm-1": 609, "symmetry": "B2 (∥ b)", "relative_intensity": 89, "raman_active": true, "kinetic_energy": "N 77%, Ti 23%", "motion": "stretches Ti–N"}, {"frequency_cm-1": 619, "symmetry": "A1 (∥ c)", "relative_intensity": 10, "raman_active": true, "kinetic_energy": "N 98%", "motion": "stretches Ti–N and Zn–N"}, {"frequency_cm-1": 637, "symmetry": "B1 (∥ a)", "relative_intensity": 4, "raman_active": true, "kinetic_energy": "N 84%, Ti 16%", "motion": "stretches Ti–N and Zn–N"}, {"frequency_cm-1": 641, "symmetry": "A2", "relative_intensity": null, "raman_active": true, "kinetic_energy": "N 77%, Ti 23%", "motion": "stretches Ti–N and Zn–N"}, {"frequency_cm-1": 754, "symmetry": "B1 (∥ a)", "relative_intensity": 7, "raman_active": true, "kinetic_energy": "N 91%", "motion": "stretches Ti–N"}, {"frequency_cm-1": 759, "symmetry": "A2", "relative_intensity": null, "raman_active": true, "kinetic_energy": "N 92%", "motion": "stretches Ti–N"}, {"frequency_cm-1": 770, "symmetry": "B2 (∥ b)", "relative_intensity": 0, "raman_active": true, "kinetic_energy": "N 99%", "motion": "stretches Ti–N"}]}, "ground_state": {"method": "r²SCAN", "program": "dft", "energy_above_hull_meV_per_atom": 0, "magnetic_order": "none"}, "notes_on_the_results": {"notes": ["The second strongest line, at 609 cm⁻¹, is 89% as strong as the strongest, so a small error could make them change places.", "The Born charges, as means over directions and each element's atoms, are 2.10 for Zn, 4.13 for Ti and −3.11 for N. A line's dipole needn't follow from the mean Born charges, since their principal values run from −4.72 to −1.72 for N.", "The remaining notes are on the crystal's structure and ground state.", "Only estimates put some other structures of this formula higher, so one may still be lower. They rest partly on a stored DFT result in the DFT code's r²SCAN, and partly on a structure that a learned potential relaxed, and DFT didn't."]}, "run_times": {"this_property": ["r²SCAN DFPT Γ-point phonons, permittivity and Born charges with their ground state (16 atoms, 48 k-points, further k-points of its own for the field's response): 41 s on 16 vCPUs (AMD EPYC)."]}}